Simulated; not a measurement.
{"formula": "C13H8N4O", "space_group": "P-1", "property": "relaxed structure and formation energy", "method": {"name": "r²SCAN+rVV10", "program": "dft", "known_error": "On molecular and organic crystals with hydrogen in our tests, none with a Hubbard U, it put 14 formation energies 0.1 eV per atom below their measured enthalpies, and made volumes 5% too small, on average. Its competing phases and elements may have used any of our builds. Put on one zero, their energies agreed within 0.13 meV per atom in nine of ten, but about one magnetic run in fifty ended in another state."}, "notes": ["The hull is built from a list of measured and predicted phases of these elements, in the same method. Most of those were relaxed by a learned potential and then loosely by DFT, which in a few left the potential's cell as it was.", "The formation energy leaves out zero-point energy, which matters with so much hydrogen, and in our tests those of compounds rich in N–H bonds lay 0.06 to 0.19 eV per atom below their measured enthalpies.", "The cohesive energy is relative to free atoms, and not to free molecules.", "An organic compound can lie far above the hull and still keep, since its bonds change only over high barriers.", "The groups are judged by their atoms' distances, and leave out bonds to metals.", "A label such as C1 counts that element's sites, in the structure's order.", "The formation energy is relative to graphite, H₂ molecules, O₂ molecules and N₂ molecules.", "Our list of phases has no other structure of this formula, so none was compared.", "In a crystal of molecules, the gap in r²SCAN+rVV10 was typically 35 to 45% narrower than by G₀W₀ in our tests."], "values": {"formation_energy_eV_per_atom": 0.055, "energy_above_hull_meV_per_atom": 310, "cohesive_energy_eV_per_atom": 5.37, "band_gap_eV": 3.37, "gap_is_direct": false, "least_direct_gap_eV": 3.41, "density_g_per_cm3": 1.52, "volume_Å3_per_atom": 9.94, "magnetic_order": "none", "covalent_groups_of_non_metals_per_formula_unit": {"C13H8N4O": 1}, "dimensions_of_bonding": 0, "is_polar": false, "nearest_neighbours_Å": {"H–N": 1.01, "C–H": 1.08, "C–N": 1.15, "C–O": 1.35, "C–C": 1.38}, "neighbours": {"C1, C2 and C11": "1 N at 1.15 to 1.16 Å and 1 C at 1.39 to 1.46 Å (N–C–C 176 to 178°)", "C3 and C4": "1 H at 1.09 Å and 3 C at 1.45 to 1.59 Å", "C5 and C8": "3 C at 1.38 to 1.50 Å", "C6, C7, C9 and C12": "1 H at 1.08 Å and 2 C at 1.39 to 1.40 Å (C–C–C 119 to 121°)", "C10": "1 N at 1.33 Å, 1 O at 1.35 Å and 1 C at 1.38 Å", "C13": "1 O at 1.38 Å and 2 C at 1.39 Å", "H1, H2, H3, H4, H5 and H8": "1 C at 1.08 to 1.09 Å", "H6": "1 N at 1.02 Å, facing 1 N at 2.02 Å (N–H···N 172°)", "H7": "1 N at 1.01 Å, facing 1 N at 2.38 Å (N–H···N 155°)", "O": "2 C at 1.35 and 1.38 Å (119° apart)", "N1, N2 and N3": "1 C at 1.15 to 1.16 Å", "N4": "2 H at 1.01 and 1.02 Å (120° apart) and 1 C at 1.33 Å"}, "lowest_mixture_of_other_formulas": [{"formula": "C", "share_of_atoms": 0.442}, {"formula": "NH4CH2O2N", "space_group": "Ibam", "share_of_atoms": 0.211, "formation_energy_eV_per_atom": -0.731, "structure_is_from": "the Materials Project"}, {"formula": "C3H6N6", "space_group": "P2_1/c", "share_of_atoms": 0.192, "formation_energy_eV_per_atom": -0.23}, {"formula": "NH3", "space_group": "P2_13", "share_of_atoms": 0.154, "formation_energy_eV_per_atom": -0.365, "structure_is_from": "the Materials Project"}], "energy_above_that_mixture_meV_per_atom": 310}, "structure": {"cell": {"a": 5.536, "b": 7.994, "c": 12.122, "alpha": 104.04, "beta": 90, "gamma": 96.26}, "sites": [["C", "2i", 0.0202, 0.3338, 0.0954], ["C", "2i", 0.0806, 0.8693, 0.2174], ["C", "2i", 0.1551, 0.193, 0.2435], ["C", "2i", 0.1862, 0.0058, 0.1654], ["C", "2i", 0.1961, 0.3283, 0.1765], ["C", "2i", 0.279, 0.1697, 0.4408], ["C", "2i", 0.2851, 0.6264, 0.5687], ["C", "2i", 0.3236, 0.2366, 0.3456], ["C", "2i", 0.3301, 0.6981, 0.4764], ["C", "2i", 0.4097, 0.439, 0.1887], ["C", "2i", 0.439, 0.9858, 0.1381], ["C", "2i", 0.4493, 0.2031, 0.5297], ["C", "2i", 0.4606, 0.657, 0.6549], ["H", "2i", 0.0341, 0.819, 0.7308], ["H", "2i", 0.0832, 0.9903, 0.0859], ["H", "2i", 0.1085, 0.0903, 0.4442], ["H", "2i", 0.1204, 0.543, 0.5749], ["H", "2i", 0.1953, 0.6748, 0.4078], ["H", "2i", 0.3507, 0.5887, 0.0772], ["H", "2i", 0.3671, 0.3691, 0.8498], ["H", "2i", 0.4103, 0.1519, 0.6035], ["O", "2i", 0.4099, 0.5712, 0.7395], ["N", "2i", 0.0129, 0.232, 0.7384], ["N", "2i", 0.128, 0.6685, 0.9732], ["N", "2i", 0.3592, 0.025, 0.8822], ["N", "2i", 0.4647, 0.5654, 0.1363]], "relaxed_in": "r²SCAN+rVV10", "before_relaxation": {"source": "a measured one from the Crystallography Open Database", "space_group": "P-1", "cell": {"a": 5.607, "b": 8.175, "c": 12.5, "alpha": 103.06, "beta": 90.88, "gamma": 96.55}, "sites": [["C", "2i", 0.0255, 0.3283, 0.0942], ["C", "2i", 0.0809, 0.8748, 0.2218], ["C", "2i", 0.1552, 0.1909, 0.2423], ["C", "2i", 0.1804, 0.0098, 0.1691], ["C", "2i", 0.1989, 0.3229, 0.1759], ["C", "2i", 0.2795, 0.1691, 0.4353], ["C", "2i", 0.2951, 0.6267, 0.5705], ["C", "2i", 0.3231, 0.2343, 0.3426], ["C", "2i", 0.3391, 0.6963, 0.4813], ["C", "2i", 0.4065, 0.4309, 0.1885], ["C", "2i", 0.4314, 0.9905, 0.1423], ["C", "2i", 0.4463, 0.2039, 0.5229], ["C", "2i", 0.4656, 0.6594, 0.6558], ["H", "2i", 0.01, 0.818, 0.7383], ["H", "2i", 0.093, 0.999, 0.1036], ["H", "2i", 0.137, 0.095, 0.436], ["H", "2i", 0.153, 0.55, 0.5724], ["H", "2i", 0.218, 0.67, 0.4229], ["H", "2i", 0.357, 0.57, 0.083], ["H", "2i", 0.395, 0.394, 0.8508], ["H", "2i", 0.408, 0.162, 0.5868], ["O", "2i", 0.4144, 0.5751, 0.7393], ["N", "2i", 0.003, 0.2257, 0.7365], ["N", "2i", 0.1156, 0.673, 0.9743], ["N", "2i", 0.3738, 0.021, 0.8772], ["N", "2i", 0.4629, 0.5538, 0.1356]]}}, "measured": ["Measured at an unlisted temperature: a = 5.607 Å, b = 8.175 Å, c = 12.500 Å, α = 103.06°, β = 90.88° and γ = 96.55° (Bhat et al., RSC Advances, 2012; COD 7238747). The relaxed volume is 6.7% smaller. In the measured cell, the relaxed fractional coordinates put every atom but H within 0.11 Å of its measured place, and every H within 0.25 Å. A measured place of H is often rough, above all where it was found with X-rays, which hardly see H and put it too near the atom that it is bonded to."], "notes_on_the_results": {"notes": ["DFT reaches this structure both by itself and after a learned potential has taken the relaxation's first steps. No distortion of lower symmetry was looked for, except any that an order of spins or orbitals brings, so the crystal may be unstable against one.", "Its volume ends 7% smaller than in the measured structure from which it began. The calculation leaves out thermal and zero-point expansion.", "The strongest bonds, judged by their lengths, form separate C₁₃H₈ON₄ groups, and the shortest contact between those is H–N at 2.02 Å. Between atoms other than H it is C–N at 3.01 Å.", "No moments survive from a start with parallel spins.", "The band gap is indirect, from the zone-boundary point k = (0, 0.5, −0.5) to Γ. The least direct gap lies at the zone-boundary point k = (0, 0.5, −0.5). Here k is in the reciprocal axes of the conventional cell."]}, "run_times": {"relaxation_and_ground_state": ["The learned potential PET-MAD, first guess at the structure, which DFT may not use (52 atoms): 26 s on 4 vCPUs (AMD EPYC).", "r²SCAN+rVV10 single point, 2 runs (52 atoms, 24 k-points, spin-polarised): 16 to 29 s each on 16 vCPUs (Intel Xeon).", "r²SCAN+rVV10 relaxation, 4 runs (52 atoms): from 15 s (24 k-points, 2 steps) to 59 s (24 k-points, 13 steps) on 16 vCPUs (Intel Xeon), summing to 2.5 min.", "r²SCAN+rVV10 single point with band energies, 3 runs (52 atoms, 24 k-points): from 13 s (bands at 15 k-points) to 27 s (bands at 109 k-points) on 16 vCPUs (Intel Xeon), summing to 62 s.", "Together these used 70 vCPU-minutes."]}}